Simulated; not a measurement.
{"formula": "Ba3Fe2SnO9", "space_group": "P-3m1", "property": "phonon spectrum", "method": {"name": "harmonic phonons by finite displacements in r²SCAN+U", "program": "The DFT code for the forces and phonopy 4.13 for the interpolation, with our own scripts for the force constants and sums", "known_error": "In our tests on crystals that r²SCAN makes magnetic metals, the highest optical frequency at Γ, without any longitudinal shift, was typically 4% from the measured one and at worst 19% (12 crystals), but it gave a stable ferromagnet (hcp Co) a large imaginary mode in two programs."}, "notes": ["The force constants are from frozen waves at 4 distinct wavevectors, on a superlattice that is at least 11 Å across. The softest waves were calculated again with more k-points.", "The electrons are smeared by 0.15 eV, which weakens any anomaly that comes from the Fermi surface.", "The sums over the modes are given whether or not the crystal survives to each temperature, and leave out anharmonicity, thermal expansion, the electrons' part and the spins' part.", "The k-points can move a metal's low modes far: in our tests a denser mesh raised one by half in one metal, and made a large imaginary one real in another.", "An instability that the Fermi surface causes between the calculated wavevectors could be missed, as could a weak one to a uniform strain.", "The Debye temperature is that of a Debye spectrum with the same mean frequency, and can lie far from the usual one, which rests on the sound waves.", "The dispersion's lines are in the reciprocal axes of the conventional cell, and run from Γ up to the wave that doubles the primitive cell. A point with * is interpolated, which is least sure for the lowest branches, and can make a real mode imaginary.", "The values leave out spin–orbit coupling.", "The remaining notes are on the crystal's structure and ground state.", "r²SCAN+U can choose the wrong magnetic order, or give one to a crystal that really has none."], "caution": "Some of these results are doubtful; see the notes after them.", "values": {"has_imaginary_modes": false, "highest_frequency_cm-1": 680, "optical_frequencies_at_gamma_cm-1": [94, 94, 114, 119, 121, 121, 121, 121, 161, 162, 162, 197, 201, 201, 204, 206, 206, 228, 253, 257, 257, 275, 276, 276, 276, 290, 290, 337, 337, 342, 342, 349, 364, 364, 393, 401, 405, 405, 520, 520, 538, 680], "frequencies_at_zone_boundary_cm-1": {"A": [44, 44, 72, 72, 100, 100, 115, 115, 132, 132, 135, 164, 171, 171, 171, 176, 176, 192, 197, 197, 236, 248, 254, 254, 268, 292, 293, 293, 306, 306, 308, 308, 311, 311, 349, 370, 370, 376, 415, 444, 444, 509, 509, 559, 676], "M": [68, 85, 95, 97, 104, 110, 111, 113, 116, 118, 154, 167, 186, 194, 200, 202, 210, 215, 235, 237, 242, 253, 255, 259, 259, 292, 296, 299, 308, 313, 313, 328, 333, 339, 339, 351, 410, 413, 423, 435, 467, 504, 507, 551, 656], "L": [76, 103, 104, 106, 108, 110, 113, 121, 122, 136, 144, 167, 179, 185, 206, 214, 215, 215, 229, 232, 233, 242, 256, 270, 272, 281, 287, 298, 303, 313, 321, 325, 338, 352, 358, 361, 408, 408, 409, 416, 456, 511, 514, 541, 659]}, "dispersion_cm-1": {"(ζ, 0, 0)": {"ζ = 0": [0, 0, 0, 94, 94, 114, 119, 121, 121, 121, 121, 161, 162, 162, 197, 201, 201, 204, 206, 206, 228, 253, 257, 257, 275, 276, 276, 276, 290, 290, 337, 337, 342, 342, 349, 364, 364, 393, 401, 405, 405, 520, 520, 538, 680], "ζ = 1/4*": [53, 60, 84, 95, 106, 113, 116, 117, 119, 120, 145, 163, 169, 176, 196, 208, 209, 215, 220, 227, 231, 242, 245, 252, 269, 285, 289, 291, 296, 299, 319, 325, 345, 347, 355, 357, 373, 407, 409, 419, 434, 513, 529, 539, 667], "ζ = 1/2": [68, 85, 95, 97, 104, 110, 111, 113, 116, 118, 154, 167, 186, 194, 200, 202, 210, 215, 235, 237, 242, 253, 255, 259, 259, 292, 296, 299, 308, 313, 313, 328, 333, 339, 339, 351, 410, 413, 423, 435, 467, 504, 507, 551, 656]}, "(ζ, ζ, 0)": {"ζ = 0": [0, 0, 0, 94, 94, 114, 119, 121, 121, 121, 121, 161, 162, 162, 197, 201, 201, 204, 206, 206, 228, 253, 257, 257, 275, 276, 276, 276, 290, 290, 337, 337, 342, 342, 349, 364, 364, 393, 401, 405, 405, 520, 520, 538, 680], "ζ = 1/3*": [27, 98, 98, 101, 101, 108, 119, 119, 122, 124, 149, 149, 178, 205, 205, 222, 230, 230, 233, 236, 236, 245, 245, 255, 288, 288, 289, 291, 308, 308, 327, 330, 330, 343, 343, 355, 414, 415, 415, 447, 447, 518, 523, 523, 659], "ζ = 1/2": [68, 85, 95, 97, 104, 110, 111, 113, 116, 118, 154, 167, 186, 194, 200, 202, 210, 215, 235, 237, 242, 253, 255, 259, 259, 292, 296, 299, 308, 313, 313, 328, 333, 339, 339, 351, 410, 413, 423, 435, 467, 504, 507, 551, 656]}, "(0, 0, ζ)": {"ζ = 0": [0, 0, 0, 94, 94, 114, 119, 121, 121, 121, 121, 161, 162, 162, 197, 201, 201, 204, 206, 206, 228, 253, 257, 257, 275, 276, 276, 276, 290, 290, 337, 337, 342, 342, 349, 364, 364, 393, 401, 405, 405, 520, 520, 538, 680], "ζ = 1/4*": [38, 38, 74, 77, 77, 112, 112, 114, 128, 129, 129, 160, 164, 164, 180, 186, 186, 206, 206, 222, 224, 245, 255, 255, 272, 284, 284, 286, 293, 293, 322, 322, 329, 329, 345, 368, 368, 381, 413, 426, 426, 515, 515, 548, 679], "ζ = 1/2": [44, 44, 72, 72, 100, 100, 115, 115, 132, 132, 135, 164, 171, 171, 171, 176, 176, 192, 197, 197, 236, 248, 254, 254, 268, 292, 293, 293, 306, 306, 308, 308, 311, 311, 349, 370, 370, 376, 415, 444, 444, 509, 509, 559, 676]}}, "density_of_states": {"bin_width_cm-1": 40, "percent_of_modes": [0, 3, 15, 6, 8, 14, 10, 12, 10, 4, 7, 2, 3, 4, 0, 0, 2, 0]}, "mean_frequency_cm-1": 268, "mean_frequency_by_element_cm-1": {"Ba": 119, "Fe": 240, "Sn": 205, "O": 331}, "debye_temperature_of_the_mean_frequency_K": 515, "widest_gap_cm-1": 90, "branch_groups": [{"branches": 41, "range_cm-1": [0, 467], "kinetic_energy_percent": {"O": 56, "Ba": 22, "Fe": 15}}, {"branches": 3, "range_cm-1": [504, 559], "kinetic_energy_percent": {"O": 97}}, {"branches": 1, "range_cm-1": [649, 680], "kinetic_energy_percent": {"O": 98}}], "zero_point_energy_meV_per_atom": 49.9, "vibrational_free_energy_meV_per_atom": {"50 K": 50, "100 K": 48, "200 K": 36, "298 K": 15, "600 K": -87, "1000 K": -281}, "vibrational_entropy_J_per_K_mol_atoms": {"50 K": 1.6, "100 K": 6.2, "200 K": 16.1, "298 K": 24.1, "600 K": 40.1, "1000 K": 52.5}, "isochoric_heat_capacity_J_per_K_mol_atoms": {"50 K": 3.7, "100 K": 10.3, "200 K": 18.2, "298 K": 21.3, "600 K": 23.9, "1000 K": 24.6}, "isochoric_specific_heat_at_298_K_J_per_g_K": 0.406, "mean_on_site_force_constant_N_per_m": {"Ba": 127, "Fe": 211, "Sn": 343, "O": 119}, "rms_displacement_along_one_axis_at_298_K_Å": {"Ba": 0.07, "Fe": 0.064, "Sn": 0.055, "O": 0.099}, "rms_displacement_along_one_axis_at_0_K_Å": {"Ba": 0.033, "Fe": 0.038, "Sn": 0.029, "O": 0.063}, "rms_displacement_by_axis_at_298_K_Å": {"Ba": {"c": 0.07, "perpendicular to c": 0.07}, "Fe": {"c": 0.062, "perpendicular to c": 0.065}, "Sn": {"c": 0.057, "perpendicular to c": 0.055}, "O": {"c": 0.095, "perpendicular to c": 0.101}}}, "structure": {"cell": {"a": 5.692, "c": 6.957}, "sites": [["Ba", "1a", 0, 0, 0], ["Ba", "2d", "1/3", "2/3", 0.3288], ["Fe", "2d", "1/3", "2/3", 0.8351], ["Sn", "1b", 0, 0, 0.5], ["O", "3e", 0.5, 0, 0], ["O", "6i", 0.1706, 0.8294, 0.6725]], "relaxed_in": "r²SCAN+U (U = 2.5 eV on Fe)", "starting_structure": "a calculated one from the Alexandria database"}, "ground_state": {"method": "r²SCAN+U", "program": "dft", "energy_above_hull_meV_per_atom": 51, "magnetic_order": "ferromagnetic"}, "notes_on_the_results": {"notes": ["The zone's boundary is listed only where a wave doubles the cell. The softest mode there has 73% of its kinetic energy on O and 27% on Ba, and moves the atoms mostly perpendicular to c. O moves furthest.", "It's calculated as a metal, without LO–TO splitting, so if the real crystal has a gap, the top of each band of modes may be too low.", "The forces are those of its calculated ferromagnetic order at 0 K.", "The remaining notes are on the crystal's structure and ground state.", "The ground state's Fermi level lies about 1.4 eV below a gap of about 0.4 eV, with 2 holes between them for every 15 atoms.", "The crystal comes out as a metal with its U, which suits insulators: a U favours moments, and an order of charges or orbitals that would open a gap can be missed."]}, "run_times": {"this_property": ["r²SCAN+U single point, 66 runs (spin-polarised): from 13 s (15 atoms, 288 k-points) to 4.4 min (30 atoms, 400 k-points) on 16 vCPUs (AMD EPYC), summing to 93 min.", "phonopy, phonon spectrum and thermal properties from given force constants (15 atoms): 2 s on 4 vCPUs (AMD EPYC).", "phonopy, phonon density of states from given force constants (15 atoms): 2 s on 4 vCPUs (AMD EPYC).", "phonopy, phonon dispersion from given force constants (15 atoms): 1 s on 4 vCPUs (AMD EPYC).", "Together these used 25 vCPU-hours."]}}